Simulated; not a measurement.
{"material": "Mg₂Au on Si(111)", "family": "metallic compounds on silicon and germanium", "design": {"semiconductor": "Si", "face": "(111)", "contact": "Mg2Au"}, "name": "Mg₂Au on Si(111)", "semiconductor": "Si", "semiconductor_face": "(111)", "contact": "Mg2Au", "contact_structure": "relaxed from COD 1510233", "contact_space_group": "Pnma", "spin": "none, so any magnetic order is left out", "terminating_element": null, "segregated_element": null, "method": "Periodic cells of alternating semiconductor and contact, each with two interfaces and its own orientation of the contact, which takes the strain. The learned potential PET-MAD chose each cell's endings and arrangement. Our DFT code then relaxed all but the semiconductor's middle in r²SCAN (PAW, 480 eV). A barrier joins r²SCAN's Fermi level to the bulk's HSE06 band edges through the electrostatic potential in that middle, with spin–orbit coupling in the valence edge. It and the interface energy are means of the cell's two interfaces. The interface energy is against the bulk semiconductor and the strained contact, whose strain energy is the learned potential's, at the chemical potentials given, which are in the middle of any range that is left free, and against the pure element for any added atoms. That with no reservoir has each cell at the potentials that favour it least, of those that the two crystals allow. A relaxation has settled once its forces are under 0.12 eV/Å and the next step promises under 0.03 eV, or once they are under 0.35 eV/Å and two steps have gained under 0.03 eV.", "check_against_measurements": {"summary": "This method failed its comparison with measurements on such contacts. Against published barriers of 12 compound contacts on Si and Ge, half of them sputtered nitrides and most with one reading, it was 0.30 eV off (root mean square). The difference between two contacts was 0.36 eV off, which is worse than the 0.26 eV of predicting none, and had the right sign in only 7 of 18 pairs that differ by 0.2 eV or more. Three of the nitrides, including the worst miss, had an amorphous layer at the interface, which the calculation lacks, but it fails without them too. SiGe and interface energies are unchecked. So these values are this method's, and aren't known to be a real contact's.", "properties": {}}, "notes": ["every interface is clean and at 0 K; the search lets the outer 3 to 4 Å of each crystal mix, which for a reactive metal can take up most or all of the contact, as that may be only 11 Å thick", "the search is short and can miss the lowest arrangement, and the barriers have no image lowering or band bending", "the k-mesh is shifted to leave out the zone's centre, so states at a band's very edge aren't sampled; a negative barrier means that the Fermi level lies in the band, and its size is rough", "VASP supplied the band edges' small steps from the k-mesh to the true extrema, and the spin–orbit shift"], "electron_barrier_eV": 0.61, "hole_barrier_eV": 0.51, "hse06_band_gap_eV": 1.12, "interface_energy_J_per_m2": 0.78, "interface_energy_with_no_reservoir_J_per_m2": 0.85, "values_are": "means over the cells", "cells_without_a_result": 0, "barrier_standard_error_eV": 0.1, "barrier_standard_error_is": "from the 0.14 eV by which such a contact's cells usually scatter", "chemical_potentials_against_the_elements_eV": {"Si": 0.0, "Mg": -0.39, "Au": -0.78}, "cells": [{"contact_face": "(011)", "contact_strains_percent": [5.1, -5.1], "area_angstrom2": 115.3, "formula": "Au33Mg63Si144", "electron_barrier_eV": 0.6, "hole_barrier_eV": 0.52, "interface_energy_J_per_m2": 0.78, "k_mesh": [4, 4, 1], "largest_force_eV_per_angstrom": 0.035, "relaxation_settled": true, "thickest_mixed_layer_angstrom": 0.0, "contact_atoms": 96, "contact_atoms_over_3.6_angstrom_from_the_semiconductors": 69, "structure_from_the_learned_potential": {"lattice_angstrom": [[11.539, 0.0, 0.0], [-5.77, 9.993, 0.0], [4.079, -1.199, 41.254]], "species": ["Mg", "Mg", "Mg", "Mg", "Au", "Au", "Au", "Au", "Au", "Au", "Au", "Mg", "Mg", "Mg", "Mg", "Au", "Au", "Mg", "Mg", "Mg", "Mg", "Mg", "Mg", "Si", "Si", "Si", "Si", "Si", "Si", "Si", "Si", "Si", "Si", "Si", "Si", "Si", "Si", "Si", "Si", "Si", "Si", "Si", "Si", "Si", "Si", "Si", "Si", "Si", "Si", "Si", "Si", "Si", "Si", "Si", "Si", "Si", "Si", "Si", "Si", "Si", "Si", "Si", "Si", "Si", "Si", "Si", "Si", "Si", "Si", "Si", "Si", "Si", "Si", "Si", "Si", "Si", "Si", "Si", "Si", "Si", "Si", "Si", "Si", "Si", "Si", "Si", "Si", "Si", "Si", "Si", "Si", "Si", "Si", "Si", "Si", "Si", "Si", "Si", "Si", "Si", "Si", "Si", "Si", "Si", "Si", "Si", "Si", "Si", "Si", "Si", "Si", "Si", "Si", "Si", "Si", "Si", "Si", "Si", "Si", "Si", "Si", "Si", "Si", "Si", "Si", "Si", "Si", "Si", "Si", "Si", "Si", "Si", "Si", "Si", "Si", "Si", "Si", "Si", "Si", "Si", "Si", "Si", "Si", "Si", "Si", "Si", "Si", "Si", "Si", "Si", "Si", "Si", "Si", "Si", "Si", "Si", "Si", "Si", "Si", "Si", "Si", "Si", "Si", "Si", "Si", "Si", "Si", "Mg", "Mg", "Mg", "Mg", "Mg", "Au", "Au", "Au", "Au", "Au", "Au", "Mg", "Mg", "Au", "Mg", "Au", "Mg", "Mg", "Mg", "Mg", "Mg", "Mg", "Mg", "Mg", "Mg", "Mg", "Mg", "Mg", "Mg", "Au", "Au", "Au", "Au", "Au", "Au", "Au", "Au", "Mg", "Mg", "Mg", "Mg", "Mg", "Mg", "Mg", "Mg", "Mg", "Mg", "Mg", "Mg", "Mg", "Mg", "Mg", "Mg", "Au", "Au", "Au", "Au", "Au", "Au", "Au", "Au", "Mg", "Mg", "Mg", "Mg", "Mg", "Mg", "Mg", "Mg", "Mg", "Mg", "Mg", "Mg"], "cartesian_positions_angstrom": [[-0.863, 2.546, -16.127], [-4.012, 7.592, -16.034], [5.834, 1.147, -15.942], [2.802, 5.927, -16.065], [3.625, 3.171, -15.951], [11.366, -0.096, -15.706], [8.228, 4.95, -15.67], [1.026, 8.143, -15.57], [0.974, 4.221, -14.998], [8.363, 2.094, -14.708], [5.463, 5.985, -14.349], [3.82, 8.085, -14.211], [-1.359, 8.929, -14.119], [1.538, 1.873, -13.8], [6.327, 3.499, -13.806], [-4.014, 9.137, -13.856], [4.266, 1.664, -13.745], [-1.474, 4.086, -13.663], [0.659, 6.505, -13.501], [1.372, 9.995, -13.482], [3.323, 4.511, -13.444], [10.344, 0.821, -13.368], [-3.508, 6.491, -13.377], [5.766, 5.604, -11.656], [7.733, 2.24, -11.596], [3.778, 8.912, -11.513], [-0.061, 8.84, -11.47], [0.032, 2.22, -11.416], [-3.862, 8.898, -11.449], [3.908, 2.176, -11.409], [1.964, 5.55, -11.344], [-1.863, 5.558, -11.404], [5.814, 3.38, -10.677], [3.89, 6.701, -10.648], [1.869, 10.015, -10.627], [9.625, 3.317, -10.613], [5.734, 9.977, -10.594], [1.968, 3.308, -10.594], [7.687, 6.664, -10.605], [-1.941, 9.96, -10.571], [0.033, 6.668, -10.539], [5.791, 3.352, -8.29], [3.875, 6.676, -8.274], [7.673, 0.02, -8.257], [5.756, 9.989, -8.24], [9.62, 3.323, -8.25], [1.941, 3.317, -8.238], [7.691, 6.654, -8.242], [-1.925, 9.986, -8.226], [0.017, 6.66, -8.198], [3.863, 4.451, -7.477], [5.76, 1.129, -7.469], [1.947, 7.784, -7.47], [9.608, 1.107, -7.462], [0.012, 4.427, -7.464], [7.703, 4.437, -7.462], [1.918, 1.099, -7.457], [5.777, 7.776, -7.454], [-1.92, 7.768, -7.456], [7.693, 4.442, -5.104], [5.77, 7.773, -5.104], [9.616, 1.11, -5.104], [0.0, 4.442, -5.104], [-1.923, 7.773, -5.104], [1.923, 1.11, -5.104], [3.846, 4.442, -5.104], [1.923, 7.773, -5.104], [5.77, 1.11, -5.104], [-1.923, 5.552, -4.318], [-3.846, 8.883, -4.318], [0.0, 2.221, -4.318], [1.923, 5.552, -4.318], [0.0, 8.883, -4.318], [3.846, 2.221, -4.318], [5.77, 5.552, -4.318], [3.846, 8.883, -4.318], [7.693, 2.221, -4.318], [-1.923, 5.552, -1.963], [-3.846, 8.883, -1.963], [0.0, 2.221, -1.963], [1.923, 5.552, -1.963], [0.0, 8.883, -1.963], [3.846, 2.221, -1.963], [5.77, 5.552, -1.963], [3.846, 8.883, -1.963], [7.693, 2.221, -1.963], [0.0, 6.662, -1.178], [-1.923, 9.993, -1.178], [1.923, 3.331, -1.178], [3.846, 6.662, -1.178], [1.923, 9.993, -1.178], [5.77, 3.331, -1.178], [-3.846, 6.662, -1.178], [0.0, 0.0, -1.178], [-1.923, 3.331, -1.178], [0.0, 6.662, 1.178], [-1.923, 9.993, 1.178], [1.923, 3.331, 1.178], [3.846, 6.662, 1.178], [1.923, 9.993, 1.178], [5.77, 3.331, 1.178], [-3.846, 6.662, 1.178], [5.77, 9.993, 1.178], [-1.923, 3.331, 1.178], [1.923, 7.773, 1.963], [5.77, 1.11, 1.963], [3.846, 4.442, 1.963], [5.77, 7.773, 1.963], [9.616, 1.11, 1.963], [7.693, 4.442, 1.963], [-1.923, 7.773, 1.963], [1.923, 1.11, 1.963], [0.0, 4.442, 1.963], [1.923, 7.773, 4.318], [5.77, 1.11, 4.318], [3.846, 4.442, 4.318], [5.77, 7.773, 4.318], [9.616, 1.11, 4.318], [7.693, 4.442, 4.318], [-1.923, 7.773, 4.318], [1.923, 1.11, 4.318], [0.0, 4.442, 4.318], [3.846, 8.883, 5.104], [7.693, 2.221, 5.104], [5.77, 5.552, 5.104], [-3.846, 8.883, 5.104], [0.0, 2.221, 5.104], [-1.923, 5.552, 5.104], [0.0, 8.883, 5.104], [3.846, 2.221, 5.104], [1.923, 5.552, 5.104], [0.009, 8.861, 7.452], [3.848, 8.877, 7.45], [3.854, 2.247, 7.47], [-3.85, 8.873, 7.463], [1.904, 5.557, 7.459], [5.75, 5.56, 7.47], [7.69, 2.198, 7.47], [-1.955, 5.537, 7.464], [0.0, 2.234, 7.47], [3.865, 0.003, 8.179], [1.926, 3.353, 8.264], [-0.034, 6.643, 8.256], [5.792, 3.344, 8.27], [5.767, 9.998, 8.214], [1.926, 9.96, 8.255], [7.674, 6.653, 8.267], [9.597, 3.322, 8.262], [3.814, 6.666, 8.254], [3.938, 0.01, 10.513], [1.971, 3.362, 10.627], [5.787, 10.001, 10.556], [5.836, 3.385, 10.648], [-0.075, 6.615, 10.631], [7.649, 6.658, 10.636], [1.948, 9.904, 10.62], [9.577, 3.334, 10.629], [3.783, 6.659, 10.618], [1.98, 1.102, 11.267], [5.878, 1.127, 11.446], [-2.026, 7.834, 11.471], [-0.013, 4.328, 11.497], [3.884, 4.47, 11.509], [5.713, 7.792, 11.39], [9.625, 1.098, 11.409], [1.828, 7.688, 11.583], [7.764, 4.503, 11.649], [3.809, 0.448, 13.233], [3.798, 8.947, 13.095], [-0.58, 6.385, 13.323], [5.907, 3.369, 13.512], [1.047, 1.647, 13.658], [6.539, 0.766, 13.886], [4.045, 5.37, 13.836], [-2.688, 7.928, 13.952], [-0.415, 3.82, 13.931], [1.707, 7.566, 14.178], [8.139, 4.872, 14.25], [6.251, 7.068, 13.934], [9.008, 2.137, 13.916], [3.459, 2.563, 14.879], [1.806, 4.817, 15.169], [11.165, -0.257, 15.062], [-0.518, 8.727, 15.225], [2.349, 0.029, 16.011], [2.461, 9.854, 15.915], [5.303, 4.73, 16.132], [-1.077, 5.164, 16.125], [3.865, 7.294, 15.897], [5.545, 1.514, 16.371], [-3.441, 6.829, 16.369], [-0.136, 2.268, 16.405], [0.96, 7.257, 17.25], [3.058, 2.809, 17.489], [5.276, 9.497, 17.643], [7.949, 3.592, 16.812], [1.09, 4.563, 17.847], [-1.249, 9.238, 17.738], [5.801, 6.884, 17.813], [9.066, 1.491, 17.967], [3.074, 8.288, 18.582], [5.649, 3.372, 18.49], [-1.603, 6.31, 18.547], [1.378, 1.08, 18.718], [3.604, 5.522, 18.801], [6.846, 0.108, 18.85], [-1.175, 3.644, 19.041], [-3.631, 8.44, 18.908], [0.975, 6.179, 20.085], [4.147, 1.282, 19.862], [10.303, 0.742, 20.26], [7.368, 5.481, 19.537], [5.194, 7.684, 20.389], [7.679, 2.578, 20.363], [1.649, 3.229, 20.409], [-1.018, 8.34, 20.36], [2.445, 8.564, 21.255], [5.03, 3.965, 21.13], [1.501, 0.214, 21.355], [-1.693, 5.623, 21.354], [3.172, 5.755, 21.723], [6.25, 0.412, 21.576], [-3.693, 7.595, 21.564], [-1.071, 3.031, 21.748], [4.893, 9.327, 22.679], [7.557, 4.497, 22.471], [0.281, 7.384, 22.66], [3.151, 2.202, 22.511], [5.683, 6.44, 23.0], [8.625, 1.219, 22.875], [0.908, 4.668, 22.938], [-1.792, 9.467, 22.92], [2.976, 7.425, 23.907], [5.774, 2.37, 23.49], [0.468, 1.721, 23.697], [-2.64, 6.646, 23.94], [-4.58, 8.833, 24.683], [-1.835, 3.683, 24.378], [3.424, 4.515, 24.679], [0.778, 9.426, 24.739]]}, "structure_relaxed_in_r2scan": {"lattice_angstrom": [[11.539, 0.0, 0.0], [-5.77, 9.993, 0.0], [4.086, -1.161, 41.242]], "species": ["Mg", "Mg", "Mg", "Mg", "Au", "Au", "Au", "Au", "Au", "Au", "Au", "Mg", "Mg", "Mg", "Mg", "Au", "Au", "Mg", "Mg", "Mg", "Mg", "Mg", "Mg", "Si", "Si", "Si", "Si", "Si", "Si", "Si", "Si", "Si", "Si", "Si", "Si", "Si", "Si", "Si", "Si", "Si", "Si", "Si", "Si", "Si", "Si", "Si", "Si", "Si", "Si", "Si", "Si", "Si", "Si", "Si", "Si", "Si", "Si", "Si", "Si", "Si", "Si", "Si", "Si", "Si", "Si", "Si", "Si", "Si", "Si", "Si", "Si", "Si", "Si", "Si", "Si", "Si", "Si", "Si", "Si", "Si", "Si", "Si", "Si", "Si", "Si", "Si", "Si", "Si", "Si", "Si", "Si", "Si", "Si", "Si", "Si", "Si", "Si", "Si", "Si", "Si", "Si", "Si", "Si", "Si", "Si", "Si", "Si", "Si", "Si", "Si", "Si", "Si", "Si", "Si", "Si", "Si", "Si", "Si", "Si", "Si", "Si", "Si", "Si", "Si", "Si", "Si", "Si", "Si", "Si", "Si", "Si", "Si", "Si", "Si", "Si", "Si", "Si", "Si", "Si", "Si", "Si", "Si", "Si", "Si", "Si", "Si", "Si", "Si", "Si", "Si", "Si", "Si", "Si", "Si", "Si", "Si", "Si", "Si", "Si", "Si", "Si", "Si", "Si", "Si", "Si", "Si", "Si", "Mg", "Mg", "Mg", "Mg", "Mg", "Au", "Au", "Au", "Au", "Au", "Au", "Mg", "Mg", "Au", "Mg", "Au", "Mg", "Mg", "Mg", "Mg", "Mg", "Mg", "Mg", "Mg", "Mg", "Mg", "Mg", "Mg", "Mg", "Au", "Au", "Au", "Au", "Au", "Au", "Au", "Au", "Mg", "Mg", "Mg", "Mg", "Mg", "Mg", "Mg", "Mg", "Mg", "Mg", "Mg", "Mg", "Mg", "Mg", "Mg", "Mg", "Au", "Au", "Au", "Au", "Au", "Au", "Au", "Au", "Mg", "Mg", "Mg", "Mg", "Mg", "Mg", "Mg", "Mg", "Mg", "Mg", "Mg", "Mg"], "cartesian_positions_angstrom": [[-0.888, 2.531, -16.101], [-4.021, 7.562, -16.016], [5.829, 1.126, -15.936], [2.823, 5.938, -16.066], [3.669, 3.204, -15.964], [11.375, -0.093, -15.708], [8.249, 4.923, -15.654], [1.037, 8.168, -15.567], [0.999, 4.194, -15.026], [8.367, 2.098, -14.617], [5.454, 5.98, -14.343], [3.832, 8.082, -14.206], [-1.368, 8.929, -14.124], [1.51, 1.88, -13.771], [6.287, 3.496, -13.872], [-4.031, 9.146, -13.849], [4.234, 1.682, -13.753], [-1.421, 4.054, -13.643], [0.708, 6.493, -13.536], [1.369, 9.984, -13.475], [3.308, 4.505, -13.434], [10.37, 0.793, -13.351], [-3.513, 6.489, -13.37], [5.75, 5.605, -11.646], [7.737, 2.239, -11.605], [3.779, 8.898, -11.499], [-0.064, 8.856, -11.451], [0.029, 2.229, -11.396], [-3.868, 8.914, -11.437], [3.902, 2.185, -11.404], [1.957, 5.555, -11.328], [-1.873, 5.566, -11.402], [5.815, 3.382, -10.692], [3.887, 6.696, -10.633], [1.881, 10.022, -10.624], [9.616, 3.322, -10.617], [5.73, 9.982, -10.587], [1.968, 3.31, -10.589], [7.67, 6.676, -10.61], [-1.947, 9.971, -10.566], [0.022, 6.676, -10.551], [5.793, 3.35, -8.299], [3.871, 6.672, -8.268], [7.674, 0.018, -8.257], [5.751, 9.988, -8.235], [9.615, 3.328, -8.252], [1.942, 3.318, -8.237], [7.686, 6.654, -8.244], [-1.927, 9.986, -8.226], [0.014, 6.66, -8.207], [3.866, 4.447, -7.477], [5.759, 1.131, -7.47], [1.942, 7.784, -7.47], [9.604, 1.112, -7.46], [0.009, 4.429, -7.464], [7.698, 4.438, -7.46], [1.916, 1.1, -7.456], [5.773, 7.774, -7.452], [-1.923, 7.767, -7.458], [7.693, 4.442, -5.104], [5.77, 7.773, -5.104], [9.616, 1.11, -5.104], [0.0, 4.442, -5.104], [-1.923, 7.773, -5.104], [1.923, 1.11, -5.104], [3.846, 4.442, -5.104], [1.923, 7.773, -5.104], [5.77, 1.11, -5.104], [-1.923, 5.552, -4.318], [-3.846, 8.883, -4.318], [0.0, 2.221, -4.318], [1.923, 5.552, -4.318], [0.0, 8.883, -4.318], [3.846, 2.221, -4.318], [5.77, 5.552, -4.318], [3.846, 8.883, -4.318], [7.693, 2.221, -4.318], [-1.923, 5.552, -1.963], [-3.846, 8.883, -1.963], [0.0, 2.221, -1.963], [1.923, 5.552, -1.963], [0.0, 8.883, -1.963], [3.846, 2.221, -1.963], [5.77, 5.552, -1.963], [3.846, 8.883, -1.963], [7.693, 2.221, -1.963], [0.0, 6.662, -1.178], [-1.923, 9.993, -1.178], [1.923, 3.331, -1.178], [3.846, 6.662, -1.178], [1.923, 9.993, -1.178], [5.77, 3.331, -1.178], [-3.846, 6.662, -1.178], [0.0, 0.0, -1.178], [-1.923, 3.331, -1.178], [0.0, 6.662, 1.178], [-1.923, 9.993, 1.178], [1.923, 3.331, 1.178], [3.846, 6.662, 1.178], [1.923, 9.993, 1.178], [5.77, 3.331, 1.178], [-3.846, 6.662, 1.178], [5.77, 9.993, 1.178], [-1.923, 3.331, 1.178], [1.923, 7.773, 1.963], [5.77, 1.11, 1.963], [3.846, 4.442, 1.963], [5.77, 7.773, 1.963], [9.616, 1.11, 1.963], [7.693, 4.442, 1.963], [-1.923, 7.773, 1.963], [1.923, 1.11, 1.963], [0.0, 4.442, 1.963], [1.923, 7.773, 4.318], [5.77, 1.11, 4.318], [3.846, 4.442, 4.318], [5.77, 7.773, 4.318], [9.616, 1.11, 4.318], [7.693, 4.442, 4.318], [-1.923, 7.773, 4.318], [1.923, 1.11, 4.318], [0.0, 4.442, 4.318], [3.846, 8.883, 5.104], [7.693, 2.221, 5.104], [5.77, 5.552, 5.104], [-3.846, 8.883, 5.104], [0.0, 2.221, 5.104], [-1.923, 5.552, 5.104], [0.0, 8.883, 5.104], [3.846, 2.221, 5.104], [1.923, 5.552, 5.104], [0.008, 8.865, 7.45], [3.847, 8.88, 7.449], [3.853, 2.247, 7.469], [-3.854, 8.879, 7.466], [1.91, 5.556, 7.456], [5.751, 5.559, 7.468], [7.686, 2.2, 7.469], [-1.954, 5.54, 7.466], [-0.001, 2.238, 7.473], [3.864, 0.007, 8.18], [1.929, 3.354, 8.264], [-0.028, 6.646, 8.247], [5.789, 3.343, 8.271], [5.761, 10.004, 8.228], [1.923, 9.962, 8.252], [7.672, 6.657, 8.266], [9.591, 3.323, 8.265], [3.817, 6.671, 8.25], [3.93, 0.007, 10.513], [1.977, 3.362, 10.624], [5.775, 10.0, 10.577], [5.838, 3.384, 10.649], [-0.075, 6.609, 10.617], [7.652, 6.653, 10.631], [1.932, 9.896, 10.613], [9.569, 3.334, 10.631], [3.79, 6.664, 10.606], [1.971, 1.106, 11.275], [5.866, 1.12, 11.436], [-2.018, 7.824, 11.455], [-0.012, 4.323, 11.471], [3.888, 4.477, 11.485], [5.722, 7.785, 11.389], [9.602, 1.102, 11.407], [1.827, 7.68, 11.568], [7.76, 4.504, 11.64], [3.791, 0.42, 13.237], [3.808, 8.927, 13.074], [-0.544, 6.386, 13.31], [5.932, 3.342, 13.514], [1.053, 1.637, 13.674], [6.529, 0.744, 13.884], [4.055, 5.306, 13.832], [-2.679, 7.883, 13.935], [-0.393, 3.829, 13.915], [1.72, 7.577, 14.186], [8.118, 4.834, 14.262], [6.244, 7.096, 13.964], [9.051, 2.114, 13.975], [3.441, 2.556, 14.896], [1.802, 4.847, 15.185], [11.114, -0.224, 15.058], [-0.527, 8.714, 15.233], [2.355, 0.001, 16.015], [2.435, 9.819, 15.913], [5.335, 4.73, 16.137], [-1.092, 5.144, 16.128], [3.856, 7.266, 15.896], [5.544, 1.502, 16.389], [-3.441, 6.8, 16.37], [-0.104, 2.278, 16.414], [0.947, 7.259, 17.269], [3.073, 2.826, 17.513], [5.289, 9.48, 17.641], [7.942, 3.551, 16.812], [1.09, 4.558, 17.854], [-1.222, 9.226, 17.741], [5.805, 6.88, 17.796], [9.096, 1.455, 17.915], [3.079, 8.285, 18.58], [5.643, 3.359, 18.492], [-1.584, 6.32, 18.558], [1.376, 1.096, 18.7], [3.615, 5.536, 18.806], [6.874, 0.113, 18.864], [-1.19, 3.624, 19.03], [-3.614, 8.447, 18.903], [0.983, 6.196, 20.086], [4.156, 1.274, 19.889], [10.281, 0.725, 20.245], [7.366, 5.491, 19.523], [5.193, 7.692, 20.388], [7.68, 2.583, 20.353], [1.665, 3.235, 20.41], [-1.003, 8.342, 20.38], [2.445, 8.573, 21.269], [5.026, 3.974, 21.123], [1.493, 0.238, 21.347], [-1.696, 5.617, 21.35], [3.183, 5.769, 21.728], [6.275, 0.434, 21.581], [-3.686, 7.619, 21.547], [-1.011, 3.021, 21.724], [4.904, 9.337, 22.685], [7.53, 4.501, 22.455], [0.274, 7.379, 22.684], [3.124, 2.232, 22.535], [5.688, 6.457, 22.982], [8.639, 1.235, 22.859], [0.922, 4.679, 22.94], [-1.788, 9.508, 22.904], [2.973, 7.422, 23.925], [5.782, 2.388, 23.474], [0.47, 1.739, 23.713], [-2.614, 6.706, 23.914], [-4.562, 8.885, 24.706], [-1.812, 3.747, 24.336], [3.441, 4.485, 24.622], [0.792, 9.451, 24.74]]}}, {"contact_face": "(011)", "contact_strains_percent": [5.1, -5.1], "area_angstrom2": 115.3, "formula": "Au33Mg64Si144", "electron_barrier_eV": 0.61, "hole_barrier_eV": 0.51, "interface_energy_J_per_m2": 0.79, "k_mesh": [4, 4, 1], "largest_force_eV_per_angstrom": 0.032, "relaxation_settled": true, "thickest_mixed_layer_angstrom": 0.0, "contact_atoms": 97, "contact_atoms_over_3.6_angstrom_from_the_semiconductors": 71, "structure_from_the_learned_potential": {"lattice_angstrom": [[11.539, 0.0, 0.0], [-5.77, 9.993, 0.0], [3.728, -4.372, 41.38]], "species": ["Mg", "Mg", "Mg", "Mg", "Au", "Au", "Au", "Au", "Au", "Au", "Au", "Au", "Mg", "Mg", "Mg", "Mg", "Au", "Mg", "Mg", "Mg", "Mg", "Mg", "Mg", "Mg", "Si", "Si", "Si", "Si", "Si", "Si", "Si", "Si", "Si", "Si", "Si", "Si", "Si", "Si", "Si", "Si", "Si", "Si", "Si", "Si", "Si", "Si", "Si", "Si", "Si", "Si", "Si", "Si", "Si", "Si", "Si", "Si", "Si", "Si", "Si", "Si", "Si", "Si", "Si", "Si", "Si", "Si", "Si", "Si", "Si", "Si", "Si", "Si", "Si", "Si", "Si", "Si", "Si", "Si", "Si", "Si", "Si", "Si", "Si", "Si", "Si", "Si", "Si", "Si", "Si", "Si", "Si", "Si", "Si", "Si", "Si", "Si", "Si", "Si", "Si", "Si", "Si", "Si", "Si", "Si", "Si", "Si", "Si", "Si", "Si", "Si", "Si", "Si", "Si", "Si", "Si", "Si", "Si", "Si", "Si", "Si", "Si", "Si", "Si", "Si", "Si", "Si", "Si", "Si", "Si", "Si", "Si", "Si", "Si", "Si", "Si", "Si", "Si", "Si", "Si", "Si", "Si", "Si", "Si", "Si", "Si", "Si", "Si", "Si", "Si", "Si", "Si", "Si", "Si", "Si", "Si", "Si", "Si", "Si", "Si", "Si", "Si", "Si", "Si", "Si", "Si", "Si", "Si", "Si", "Mg", "Mg", "Mg", "Mg", "Mg", "Au", "Au", "Au", "Au", "Au", "Au", "Mg", "Mg", "Au", "Au", "Mg", "Mg", "Mg", "Mg", "Mg", "Mg", "Mg", "Mg", "Mg", "Mg", "Mg", "Mg", "Mg", "Mg", "Au", "Au", "Au", "Au", "Au", "Au", "Au", "Au", "Mg", "Mg", "Mg", "Mg", "Mg", "Mg", "Mg", "Mg", "Mg", "Mg", "Mg", "Mg", "Mg", "Mg", "Mg", "Mg", "Au", "Au", "Au", "Au", "Au", "Au", "Au", "Au", "Mg", "Mg", "Mg", "Mg", "Mg", "Mg", "Mg", "Mg", "Mg", "Mg", "Mg", "Mg"], "cartesian_positions_angstrom": [[1.126, 8.306, -16.238], [8.111, 3.182, -16.263], [2.431, 3.324, -16.114], [-4.239, 8.169, -16.085], [5.228, 2.543, -16.093], [4.671, 7.212, -15.86], [-0.616, 2.812, -15.692], [-1.413, 7.58, -15.694], [5.348, 9.898, -15.144], [7.496, 0.753, -15.178], [2.107, 5.994, -14.964], [7.155, 5.617, -14.92], [-1.869, 4.871, -14.328], [4.488, 5.015, -14.157], [-0.632, 9.925, -14.019], [3.0, 8.615, -14.016], [3.696, 2.334, -13.851], [1.654, 0.661, -13.713], [6.6, 2.987, -13.662], [9.654, 1.67, -13.559], [1.132, 3.76, -13.533], [-2.816, 7.497, -13.419], [0.185, 6.973, -13.424], [5.769, 7.804, -13.315], [-1.853, 5.575, -11.538], [5.759, 5.505, -11.561], [1.899, 5.585, -11.512], [-0.002, 8.902, -11.471], [3.837, 2.224, -11.459], [0.025, 2.22, -11.46], [7.772, 2.211, -11.412], [3.855, 8.847, -11.45], [-3.86, 8.896, -11.382], [7.69, 6.613, -10.655], [3.859, 6.621, -10.638], [-1.876, 3.368, -10.612], [1.934, 9.979, -10.627], [5.791, 3.31, -10.624], [-1.912, 10.002, -10.597], [1.932, 3.358, -10.593], [0.008, 6.686, -10.552], [5.744, 10.001, -10.597], [7.694, 6.649, -8.275], [3.846, 6.643, -8.266], [1.934, 9.992, -8.262], [-1.905, 3.348, -8.249], [5.784, 3.33, -8.254], [-1.921, 9.999, -8.239], [1.925, 3.345, -8.234], [5.77, 9.994, -8.239], [0.008, 6.675, -8.208], [5.769, 7.762, -7.477], [9.618, 1.12, -7.467], [-1.933, 7.776, -7.466], [5.782, 1.107, -7.466], [7.703, 4.439, -7.465], [1.942, 7.778, -7.46], [1.924, 1.116, -7.464], [3.859, 4.436, -7.46], [0.008, 4.45, -7.45], [7.693, 4.442, -5.104], [5.77, 7.773, -5.104], [9.616, 1.11, -5.104], [0.0, 4.442, -5.104], [-1.923, 7.773, -5.104], [1.923, 1.11, -5.104], [3.846, 4.442, -5.104], [1.923, 7.773, -5.104], [5.77, 1.11, -5.104], [-1.923, 5.552, -4.318], [-3.846, 8.883, -4.318], [0.0, 2.221, -4.318], [1.923, 5.552, -4.318], [0.0, 8.883, -4.318], [3.846, 2.221, -4.318], [5.77, 5.552, -4.318], [3.846, 8.883, -4.318], [7.693, 2.221, -4.318], [-1.923, 5.552, -1.963], [-3.846, 8.883, -1.963], [0.0, 2.221, -1.963], [1.923, 5.552, -1.963], [0.0, 8.883, -1.963], [3.846, 2.221, -1.963], [5.77, 5.552, -1.963], [3.846, 8.883, -1.963], [7.693, 2.221, -1.963], [0.0, 6.662, -1.178], [-1.923, 9.993, -1.178], [1.923, 3.331, -1.178], [3.846, 6.662, -1.178], [1.923, 9.993, -1.178], [5.77, 3.331, -1.178], [-3.846, 6.662, -1.178], [0.0, 0.0, -1.178], [-1.923, 3.331, -1.178], [0.0, 6.662, 1.178], [-1.923, 9.993, 1.178], [1.923, 3.331, 1.178], [3.846, 6.662, 1.178], [1.923, 9.993, 1.178], [5.77, 3.331, 1.178], [-3.846, 6.662, 1.178], [5.77, 9.993, 1.178], [-1.923, 3.331, 1.178], [1.923, 7.773, 1.963], [5.77, 1.11, 1.963], [3.846, 4.442, 1.963], [5.77, 7.773, 1.963], [9.616, 1.11, 1.963], [7.693, 4.442, 1.963], [-1.923, 7.773, 1.963], [1.923, 1.11, 1.963], [0.0, 4.442, 1.963], [1.923, 7.773, 4.318], [5.77, 1.11, 4.318], [3.846, 4.442, 4.318], [5.77, 7.773, 4.318], [9.616, 1.11, 4.318], [7.693, 4.442, 4.318], [-1.923, 7.773, 4.318], [1.923, 1.11, 4.318], [0.0, 4.442, 4.318], [3.846, 8.883, 5.104], [7.693, 2.221, 5.104], [5.77, 5.552, 5.104], [-3.846, 8.883, 5.104], [0.0, 2.221, 5.104], [-1.923, 5.552, 5.104], [0.0, 8.883, 5.104], [3.846, 2.221, 5.104], [1.923, 5.552, 5.104], [-1.918, 5.558, 7.447], [1.911, 5.559, 7.458], [5.76, 5.524, 7.452], [-0.0, 2.244, 7.46], [-3.855, 8.89, 7.463], [0.002, 8.887, 7.472], [3.848, 8.89, 7.473], [3.808, 2.206, 7.469], [7.706, 2.201, 7.476], [7.684, 6.652, 8.183], [3.845, 6.654, 8.212], [-0.0, 0.031, 8.252], [-0.006, 6.668, 8.263], [-1.927, 9.98, 8.275], [5.751, 3.284, 8.218], [1.924, 9.979, 8.3], [-1.919, 3.352, 8.244], [1.907, 3.359, 8.282], [7.626, 6.613, 10.512], [3.856, 6.618, 10.56], [-0.013, 0.082, 10.616], [-1.932, 9.953, 10.648], [-0.004, 6.667, 10.638], [5.707, 3.191, 10.567], [-1.932, 3.37, 10.602], [1.928, 9.953, 10.683], [1.884, 3.414, 10.662], [5.758, 7.804, 11.28], [1.972, 1.184, 11.444], [-2.036, 7.694, 11.427], [1.993, 7.707, 11.498], [9.577, 1.163, 11.461], [7.588, 4.409, 11.336], [5.759, 0.988, 11.608], [3.868, 4.437, 11.496], [-0.045, 4.504, 11.618], [-4.308, 9.006, 13.204], [-0.051, 8.083, 13.299], [5.736, 3.398, 13.319], [0.076, 2.214, 13.516], [5.028, 6.76, 13.618], [2.635, 1.499, 13.884], [-2.526, 7.041, 13.84], [9.01, 1.503, 13.842], [2.347, 7.022, 13.923], [5.788, 0.756, 14.139], [-0.072, 4.95, 14.217], [2.63, 4.318, 14.023], [8.964, 4.173, 13.584], [5.153, 9.532, 14.862], [6.881, 5.228, 14.961], [2.335, 9.414, 15.183], [-2.037, 9.289, 15.151], [6.864, 7.688, 16.11], [4.198, 2.352, 15.961], [-1.47, 2.338, 16.166], [0.698, 7.029, 16.096], [7.191, 2.428, 15.82], [1.381, 0.882, 16.288], [-1.992, 5.782, 16.242], [3.704, 6.614, 16.377], [-0.102, 9.899, 17.254], [4.734, 9.499, 17.47], [5.887, 4.76, 17.381], [0.824, 4.068, 16.789], [8.386, 3.877, 17.811], [3.243, 4.122, 17.82], [2.256, 8.694, 17.846], [-2.795, 8.977, 17.691], [5.822, 2.271, 18.566], [-0.073, 1.99, 18.466], [-0.593, 7.163, 18.514], [5.479, 7.138, 18.618], [8.576, 1.357, 18.831], [3.192, 1.478, 18.785], [1.961, 6.276, 18.966], [-3.368, 6.476, 18.869], [4.474, 4.808, 20.11], [-1.157, 4.487, 19.528], [0.858, 9.452, 20.095], [-4.828, 9.544, 19.647], [7.402, 3.716, 20.437], [1.61, 3.521, 20.222], [3.797, 8.465, 20.402], [-2.021, 8.778, 20.344], [5.03, 1.825, 21.227], [-0.626, 1.729, 21.176], [6.379, 6.833, 21.243], [-0.045, 6.75, 21.273], [-2.672, 5.995, 21.634], [2.514, 6.01, 21.654], [8.302, 1.073, 21.614], [2.423, 1.07, 21.509], [5.663, 4.28, 22.53], [0.15, 4.279, 22.611], [-0.528, 9.348, 22.635], [5.658, 9.27, 22.413], [9.086, 3.528, 22.914], [2.968, 3.535, 22.874], [2.05, 8.506, 22.816], [-3.27, 8.619, 22.979], [4.485, 6.73, 23.427], [-1.243, 6.585, 23.987], [6.641, 1.776, 23.719], [0.897, 1.584, 23.841], [7.314, 5.739, 24.202], [1.733, 5.818, 24.553], [9.512, 0.63, 24.128], [3.804, 0.921, 24.652]]}, "structure_relaxed_in_r2scan": {"lattice_angstrom": [[11.539, 0.0, 0.0], [-5.77, 9.993, 0.0], [3.754, -4.403, 41.367]], "species": ["Mg", "Mg", "Mg", "Mg", "Au", "Au", "Au", "Au", "Au", "Au", "Au", "Au", "Mg", "Mg", "Mg", "Mg", "Au", "Mg", "Mg", "Mg", "Mg", "Mg", "Mg", "Mg", "Si", "Si", "Si", "Si", "Si", "Si", "Si", "Si", "Si", "Si", "Si", "Si", "Si", "Si", "Si", "Si", "Si", "Si", "Si", "Si", "Si", "Si", "Si", "Si", "Si", "Si", "Si", "Si", "Si", "Si", "Si", "Si", "Si", "Si", "Si", "Si", "Si", "Si", "Si", "Si", "Si", "Si", "Si", "Si", "Si", "Si", "Si", "Si", "Si", "Si", "Si", "Si", "Si", "Si", "Si", "Si", "Si", "Si", "Si", "Si", "Si", "Si", "Si", "Si", "Si", "Si", "Si", "Si", "Si", "Si", "Si", "Si", "Si", "Si", "Si", "Si", "Si", "Si", "Si", "Si", "Si", "Si", "Si", "Si", "Si", "Si", "Si", "Si", "Si", "Si", "Si", "Si", "Si", "Si", "Si", "Si", "Si", "Si", "Si", "Si", "Si", "Si", "Si", "Si", "Si", "Si", "Si", "Si", "Si", "Si", "Si", "Si", "Si", "Si", "Si", "Si", "Si", "Si", "Si", "Si", "Si", "Si", "Si", "Si", "Si", "Si", "Si", "Si", "Si", "Si", "Si", "Si", "Si", "Si", "Si", "Si", "Si", "Si", "Si", "Si", "Si", "Si", "Si", "Si", "Mg", "Mg", "Mg", "Mg", "Mg", "Au", "Au", "Au", "Au", "Au", "Au", "Mg", "Mg", "Au", "Au", "Mg", "Mg", "Mg", "Mg", "Mg", "Mg", "Mg", "Mg", "Mg", "Mg", "Mg", "Mg", "Mg", "Mg", "Au", "Au", "Au", "Au", "Au", "Au", "Au", "Au", "Mg", "Mg", "Mg", "Mg", "Mg", "Mg", "Mg", "Mg", "Mg", "Mg", "Mg", "Mg", "Mg", "Mg", "Mg", "Mg", "Au", "Au", "Au", "Au", "Au", "Au", "Au", "Au", "Mg", "Mg", "Mg", "Mg", "Mg", "Mg", "Mg", "Mg", "Mg", "Mg", "Mg", "Mg"], "cartesian_positions_angstrom": [[1.112, 8.306, -16.225], [8.094, 3.21, -16.263], [2.445, 3.345, -16.094], [-4.246, 8.171, -16.081], [5.234, 2.582, -16.079], [4.672, 7.205, -15.85], [-0.624, 2.821, -15.689], [-1.44, 7.612, -15.71], [5.344, 9.897, -15.177], [7.462, 0.761, -15.189], [2.118, 6.015, -14.896], [7.153, 5.615, -14.898], [-1.881, 4.869, -14.329], [4.503, 5.004, -14.163], [-0.634, 9.92, -14.002], [2.994, 8.645, -14.032], [3.715, 2.335, -13.828], [1.646, 0.659, -13.732], [6.618, 2.996, -13.651], [9.651, 1.671, -13.56], [1.108, 3.744, -13.533], [-2.826, 7.498, -13.417], [0.169, 6.996, -13.423], [5.743, 7.803, -13.318], [-1.852, 5.559, -11.527], [5.768, 5.508, -11.551], [1.903, 5.583, -11.496], [-0.017, 8.902, -11.451], [3.838, 2.216, -11.432], [0.03, 2.202, -11.444], [7.77, 2.198, -11.4], [3.842, 8.854, -11.443], [-3.861, 8.899, -11.383], [7.695, 6.615, -10.656], [3.86, 6.623, -10.644], [-1.875, 3.353, -10.614], [1.924, 9.973, -10.618], [5.792, 3.309, -10.627], [-1.922, 10.001, -10.581], [1.931, 3.353, -10.591], [0.004, 6.684, -10.558], [5.738, 9.988, -10.592], [7.699, 6.646, -8.277], [3.846, 6.639, -8.273], [1.929, 9.989, -8.258], [-1.905, 3.343, -8.252], [5.787, 3.331, -8.258], [-1.924, 9.999, -8.231], [1.927, 3.344, -8.234], [5.77, 9.986, -8.239], [0.007, 6.673, -8.212], [5.769, 7.757, -7.478], [9.618, 1.114, -7.469], [-1.933, 7.774, -7.463], [5.778, 1.11, -7.466], [7.705, 4.439, -7.463], [1.941, 7.775, -7.462], [1.92, 1.115, -7.462], [3.86, 4.434, -7.46], [0.006, 4.449, -7.45], [7.693, 4.442, -5.104], [5.77, 7.773, -5.104], [9.616, 1.11, -5.104], [0.0, 4.442, -5.104], [-1.923, 7.773, -5.104], [1.923, 1.11, -5.104], [3.846, 4.442, -5.104], [1.923, 7.773, -5.104], [5.77, 1.11, -5.104], [-1.923, 5.552, -4.318], [-3.846, 8.883, -4.318], [0.0, 2.221, -4.318], [1.923, 5.552, -4.318], [0.0, 8.883, -4.318], [3.846, 2.221, -4.318], [5.77, 5.552, -4.318], [3.846, 8.883, -4.318], [7.693, 2.221, -4.318], [-1.923, 5.552, -1.963], [-3.846, 8.883, -1.963], [0.0, 2.221, -1.963], [1.923, 5.552, -1.963], [0.0, 8.883, -1.963], [3.846, 2.221, -1.963], [5.77, 5.552, -1.963], [3.846, 8.883, -1.963], [7.693, 2.221, -1.963], [0.0, 6.662, -1.178], [-1.923, 9.993, -1.178], [1.923, 3.331, -1.178], [3.846, 6.662, -1.178], [1.923, 9.993, -1.178], [5.77, 3.331, -1.178], [-3.846, 6.662, -1.178], [0.0, 0.0, -1.178], [-1.923, 3.331, -1.178], [0.0, 6.662, 1.178], [-1.923, 9.993, 1.178], [1.923, 3.331, 1.178], [3.846, 6.662, 1.178], [1.923, 9.993, 1.178], [5.77, 3.331, 1.178], [-3.846, 6.662, 1.178], [5.77, 9.993, 1.178], [-1.923, 3.331, 1.178], [1.923, 7.773, 1.963], [5.77, 1.11, 1.963], [3.846, 4.442, 1.963], [5.77, 7.773, 1.963], [9.616, 1.11, 1.963], [7.693, 4.442, 1.963], [-1.923, 7.773, 1.963], [1.923, 1.11, 1.963], [0.0, 4.442, 1.963], [1.923, 7.773, 4.318], [5.77, 1.11, 4.318], [3.846, 4.442, 4.318], [5.77, 7.773, 4.318], [9.616, 1.11, 4.318], [7.693, 4.442, 4.318], [-1.923, 7.773, 4.318], [1.923, 1.11, 4.318], [0.0, 4.442, 4.318], [3.846, 8.883, 5.104], [7.693, 2.221, 5.104], [5.77, 5.552, 5.104], [-3.846, 8.883, 5.104], [0.0, 2.221, 5.104], [-1.923, 5.552, 5.104], [0.0, 8.883, 5.104], [3.846, 2.221, 5.104], [1.923, 5.552, 5.104], [-1.919, 5.564, 7.446], [1.914, 5.562, 7.458], [5.758, 5.525, 7.453], [0.001, 2.244, 7.461], [-3.857, 8.892, 7.463], [0.001, 8.891, 7.466], [3.846, 8.894, 7.475], [3.806, 2.204, 7.472], [7.701, 2.207, 7.474], [7.68, 6.655, 8.181], [3.846, 6.657, 8.223], [-0.002, 0.032, 8.255], [-0.006, 6.675, 8.256], [-1.928, 9.976, 8.271], [5.745, 3.288, 8.222], [1.918, 9.986, 8.288], [-1.92, 3.357, 8.239], [1.906, 3.363, 8.29], [7.625, 6.611, 10.506], [3.854, 6.625, 10.572], [-0.012, 0.089, 10.618], [-1.93, 9.955, 10.639], [0.003, 6.674, 10.622], [5.704, 3.196, 10.579], [-1.919, 3.37, 10.593], [1.924, 9.974, 10.662], [1.874, 3.412, 10.676], [5.761, 7.812, 11.275], [1.973, 1.177, 11.434], [-2.035, 7.697, 11.396], [1.99, 7.74, 11.462], [9.576, 1.169, 11.45], [7.602, 4.405, 11.319], [5.756, 0.986, 11.604], [3.859, 4.44, 11.508], [-0.05, 4.525, 11.616], [-4.317, 8.994, 13.203], [-0.042, 8.105, 13.264], [5.741, 3.406, 13.319], [0.104, 2.233, 13.548], [5.05, 6.793, 13.634], [2.629, 1.482, 13.883], [-2.496, 7.041, 13.818], [9.071, 1.475, 13.845], [2.361, 7.042, 13.88], [5.79, 0.779, 14.14], [-0.064, 4.943, 14.223], [2.62, 4.333, 14.105], [8.994, 4.154, 13.573], [5.132, 9.474, 14.897], [6.917, 5.236, 14.932], [2.299, 9.43, 15.192], [-2.022, 9.278, 15.157], [6.895, 7.679, 16.122], [4.197, 2.307, 15.964], [-1.472, 2.365, 16.184], [0.681, 7.009, 16.074], [7.21, 2.421, 15.804], [1.38, 0.884, 16.305], [-1.986, 5.766, 16.247], [3.693, 6.662, 16.368], [-0.106, 9.888, 17.282], [4.709, 9.506, 17.505], [5.894, 4.774, 17.338], [0.814, 4.068, 16.814], [8.375, 3.871, 17.804], [3.264, 4.131, 17.759], [2.23, 8.678, 17.846], [-2.777, 8.995, 17.7], [5.829, 2.296, 18.552], [-0.079, 1.969, 18.484], [-0.594, 7.166, 18.514], [5.478, 7.132, 18.612], [8.539, 1.363, 18.834], [3.208, 1.502, 18.79], [1.952, 6.25, 18.961], [-3.36, 6.472, 18.874], [4.47, 4.784, 20.108], [-1.161, 4.483, 19.506], [0.858, 9.413, 20.11], [-4.818, 9.548, 19.663], [7.411, 3.728, 20.448], [1.596, 3.523, 20.23], [3.804, 8.453, 20.408], [-2.007, 8.758, 20.362], [5.068, 1.809, 21.224], [-0.639, 1.721, 21.182], [6.376, 6.835, 21.232], [-0.032, 6.718, 21.279], [-2.681, 6.0, 21.645], [2.536, 6.006, 21.656], [8.264, 1.091, 21.604], [2.458, 1.096, 21.472], [5.67, 4.256, 22.537], [0.168, 4.217, 22.613], [-0.505, 9.335, 22.651], [5.635, 9.248, 22.417], [9.088, 3.537, 22.916], [2.986, 3.523, 22.87], [2.062, 8.498, 22.818], [-3.287, 8.644, 22.964], [4.494, 6.726, 23.417], [-1.236, 6.618, 23.982], [6.65, 1.786, 23.732], [0.936, 1.562, 23.808], [7.316, 5.74, 24.183], [1.74, 5.818, 24.553], [9.538, 0.64, 24.098], [3.832, 0.912, 24.662]]}}], "notes_on_the_results": {"notes": ["the search could add or remove atoms at the chemical potentials given, as if from a reservoir, and the interface energy includes what that gained; had the two crystals been their only source, with pure elements left over, the same cells would give 0.85 J/m², or less if those elements reacted in turn"]}, "run_times": ["structure search with the learned potential PET-MAD, 2 runs (240 to 241 atoms): 1,288 to 1,456 s each on 16 vCPUs (AMD EPYC).", "r²SCAN relaxation in our DFT code, 2 runs (240 to 241 atoms): 308 s each on 16 vCPUs (AMD EPYC).", "r²SCAN single point in our DFT code (240 atoms): 561 s on 60 vCPUs (AMD EPYC).", "r²SCAN single point in our DFT code (241 atoms): 333 s on 60 vCPUs (Intel Xeon)."]}